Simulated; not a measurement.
{"formula": "BaSr2As4", "space_group": "Fdd2", "property": "orbital make-up of the electronic states", "method": {"name": "r²SCAN+rVV10, with Löwdin's projections of the states", "program": "our DFT code", "known_error": "In our tests on 61 crystals, our DFT code and VASP agreed within 0.05 eV on a centre and 1 point on a share nine times in ten, but another choice of orbitals often changes a share by 10 to 60% of itself, and typically moves a centre by 0.1 eV, or by 0.3 for an early metal's d and 0.7 for a metal's p."}, "notes": ["Our DFT code projects the states on free atoms' orbitals, made orthogonal by Löwdin's method, and our own script averages over energy, so counts and shares are approximate.", "A shell's centre is the mean energy of the middle 80% of its filled states, over all its element's atoms, and its marks are the means around their 10% and 90% points. Its count includes its share of the bonds, so a formally empty shell has one too.", "Energies are from the valence-band top, and states are counted down to −17 eV. A shell may have gaps between its marks, so its centre is a mean and needn't be a level. Weight in a distant band can pull a mark far out, and the centre too.", "The shares of the highest filled and the lowest empty state are means over any states that are degenerate with them. Those within 0.3 eV can differ, since a flatter band nearby can outweigh that state.", "The rest of the states lies in shells that aren't named, such as most elements' outer s, or in no orbital, as between the atoms. Most metals' empty p shells aren't projected on, so their neighbours' counts and shares take in part of that weight.", "The empty d shells of Ba and Sr are projected on for the shares, and not for the counts.", "The d shells of Ba and Sr are wide enough to take in part of the neighbours' states, so their weight in the filled states can be too high.", "These states are calculated without spin–orbit coupling, which would split Ba 5p."], "caution": "The crystal's structure or ground state is in some doubt; see the notes after the results.", "values": {"filled_shells": {"Ba 5p": {"electrons_per_atom": 6.0, "centre_eV": -13.02, "lower_mark_eV": -13.4, "upper_mark_eV": -11.7}, "As 4s": {"electrons_per_atom": 1.7, "centre_eV": -9.93, "lower_mark_eV": -12.5, "upper_mark_eV": -6.6}, "As 4p": {"electrons_per_atom": 4.2, "centre_eV": -1.96, "lower_mark_eV": -5.2, "upper_mark_eV": -0.3}}, "shares_within_0.3_eV_of_the_valence_band_top_percent": {"As 4p": 75, "Sr 4d": 15, "Ba 5d": 5, "As 4s": 1, "the rest": 4}, "shares_within_0.3_eV_of_the_conduction_band_bottom_percent": {"As 4p": 50, "Sr 4d": 27, "Ba 5d": 11, "As 4s": 9, "the rest": 4}, "shares_of_the_highest_filled_state_percent": {"As 4p": 79, "Sr 4d": 13, "Ba 5d": 4, "As 4s": 2, "the rest": 3}, "shares_of_the_lowest_empty_state_percent": {"As 4p": 47, "Sr 4d": 35, "As 4s": 10, "Ba 5d": 5, "the rest": 3}}, "structure": {"cell": {"a": 14.885, "b": 18.065, "c": 6.208}, "sites": [["Ba", "8a", 0, 0, 0], ["Sr", "16b", 0.0024, 0.166, 0.4804], ["As", "16b", 0.0819, 0.3278, 0.5015], ["As", "16b", 0.087, 0.4971, 1.0029]], "relaxed_in": "r²SCAN+rVV10", "starting_structure": "a calculated one, made by putting other elements into a structure from the Materials Project or the Crystallography Open Database and relaxing it with the learned potential PET-OMat"}, "ground_state": {"method": "r²SCAN+rVV10", "program": "our DFT code", "energy_above_hull_meV_per_atom": 12, "magnetic_order": "none"}, "notes_on_the_results": {"notes": ["The highest energy at which Ba 5p holds most of the states is −12.92 eV, and the next band begins 0.45 eV above that.", "The remaining notes are on the crystal's structure and ground state.", "At its size, the gap in r²SCAN+rVV10 is typically 20 to 40% too narrow, by our tests, and can be under half the real one."]}, "run_times": {"this_property": ["Our DFT code, r²SCAN+rVV10 single point with density of states, 2 runs (14 atoms, 6×6×6 k-mesh, 10×10×10 k-mesh for the density of states): 2.0 min each on 16 vCPUs (AMD EPYC).", "Of these, the runs added for the analysis of the shells (methods run: r²SCAN+rVV10) used 32 vCPU-minutes.", "Of these, the runs added for the analysis of the band edges (methods run: r²SCAN+rVV10) used 32 vCPU-minutes.", "A calculation may also rest on runs that weren't added for it."]}}